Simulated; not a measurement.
{"formula": "Ca2Pd5Zn2Sb", "space_group": "P4/mbm", "property": "relaxed structure and formation energy", "method": {"name": "r²SCAN", "program": "dft", "known_error": "On alloys and other crystals with few anions or none in our tests, it missed measured formation enthalpies by 0.05 eV per atom and volumes by 1.5% on average. Its competing phases and elements may have used any of our builds. Put on one zero, their energies agreed within 0.13 meV per atom in nine of ten, but about one magnetic run in fifty ended in another state."}, "notes": ["A learned potential took the relaxation's first steps, and DFT finished it. No distortion of lower symmetry was looked for, except any that an order of spins or orbitals brings, so the crystal may be unstable against one.", "The values with spin–orbit coupling rest on a further run, with no atom moved. All the others leave it out.", "The hull is built from a list of measured and predicted phases of these elements, in the same method. Most of those were relaxed by a learned potential and then loosely by DFT, which in a few left the potential's cell as it was.", "In our tests the cohesive energies of 22 transition metals missed by 0.4 eV per atom on average, and a compound carries its elements' errors in proportion.", "The states at the Fermi level are averaged over about 0.1 eV.", "A label such as Pd1 counts that element's sites, in the structure's order.", "Our list of phases has no other structure of this formula, so none was compared."], "structure": {"cell": {"a": 9.782, "c": 3.746}, "sites": [["Ca", "4g", 0.1769, 0.6769, 0], ["Pd", "2c", 0, 0.5, 0.5], ["Pd", "8j", 0.0686, 0.2087, 0.5], ["Zn", "4g", 0.3807, 0.8807, 0], ["Sb", "2a", 0, 0, 0]], "relaxed_in": "r²SCAN", "before_relaxation": {"source": "a calculated one from the Alexandria database", "space_group": "P4/mbm", "cell": {"a": 9.895, "c": 3.762}, "sites": [["Ca", "4g", 0.1758, 0.6758, 0], ["Pd", "2c", 0, 0.5, 0.5], ["Pd", "8j", 0.0683, 0.2072, 0.5], ["Zn", "4g", 0.3793, 0.8793, 0], ["Sb", "2a", 0, 0, 0]]}}, "values": {"formation_energy_eV_per_atom": -0.692, "energy_above_hull_meV_per_atom": 65, "cohesive_energy_eV_per_atom": 3.71, "band_gap_eV": 0.0, "states_at_fermi_level_per_eV_per_atom": 0.23, "unenhanced_sommerfeld_coefficient_mJ_per_K2_per_mol_of_atoms": 0.55, "density_g_per_cm3": 8.01, "volume_Å3_per_atom": 17.92, "magnetic_order": "none", "formation_energy_with_spin_orbit_eV_per_atom": -0.687, "band_gap_with_spin_orbit_eV": 0.0, "states_at_fermi_level_with_spin_orbit_per_eV_per_atom": 0.24, "dimensions_of_bonding": 3, "is_polar": false, "nearest_neighbours_Å": {"Pd–Zn": 2.5, "Ca–Zn": 2.82, "Pd–Sb": 2.85}, "neighbours": {"Ca": "3 Zn (1 at 2.82 and 2 at 2.95 Å), 10 Pd (2 at 3.08, 4 at 3.13 and 4 at 3.24 Å) and 2 Sb at 3.60 Å", "Pd1": "4 Zn at 2.50 Å, 4 Pd at 2.93 Å and 4 Ca at 3.08 Å", "Pd2": "2 Zn at 2.57 Å (94° apart), 2 Sb at 2.85 Å, 4 Pd (1 at 2.93, 2 at 3.04 and 1 at 3.08 Å) and 4 Ca (2 at 3.13 and 2 at 3.24 Å)", "Zn": "6 Pd (2 at 2.50 and 4 at 2.57 Å) and 3 Ca (1 at 2.82 and 2 at 2.95 Å)", "Sb": "8 Pd at 2.85 Å and 4 Ca at 3.60 Å"}, "shortest_distances_of_other_pairs_Å": {"Zn–Zn": 3.3, "Ca–Ca": 3.75, "Sb–Sb": 3.75, "Zn–Sb": 3.9}, "lowest_mixture_of_other_formulas": [{"formula": "PdZn", "space_group": "P4/mmm", "share_of_atoms": 0.4, "formation_energy_eV_per_atom": -0.596, "structure_is_from": "the Materials Project"}, {"formula": "CaPd2", "space_group": "Fd-3m", "share_of_atoms": 0.3, "formation_energy_eV_per_atom": -0.716, "structure_is_from": "the Materials Project"}, {"formula": "CaPdSb", "space_group": "Pnma", "share_of_atoms": 0.3, "formation_energy_eV_per_atom": -1.014, "structure_is_from": "the Materials Project"}], "energy_above_that_mixture_meV_per_atom": 65}, "notes_on_the_results": {"notes": ["The formation energy is relative to fcc Ca, fcc Pd (ferromagnetic in r²SCAN, unlike the real metal; the moments lower that metal by about 10 meV per Pd atom), hcp Zn and rhombohedral Sb.", "No lower state came from starting with parallel spins."]}, "run_times": {"relaxation_and_ground_state": ["The learned potential PET-MAD, first guess at the structure, which DFT may not use (20 atoms): 15 s on 4 vCPUs (Intel Xeon).", "r²SCAN single point, 4 runs (20 atoms): from 23 s (90 k-points, light settings) to 42 s (90 k-points, spin-polarised, light settings) on 4 vCPUs (Intel Xeon), summing to 2.1 min.", "r²SCAN single point (20 atoms, 252 k-points): 8 s on 16 vCPUs (AMD EPYC).", "r²SCAN relaxation, 2 runs (20 atoms): 27 s (108 k-points, 5 steps) and 34 s (252 k-points, 4 steps) on 16 vCPUs (Intel Xeon).", "r²SCAN single point with band energies (20 atoms, 112 k-points, bands at 87 k-points): 43 s on 16 vCPUs (Intel Xeon).", "r²SCAN single point with density of states (20 atoms, 72 k-points, 576-point k-mesh for the density of states): 33 s on 16 vCPUs (Intel Xeon).", "r²SCAN+SOC single point with density of states (20 atoms, 72 k-points, 576-point k-mesh for the density of states): 2.7 min on 16 vCPUs (Intel Xeon).", "Together these used 92 vCPU-minutes."]}}